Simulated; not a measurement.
{"material": "HfO2 with La on 6.25% of the cation sites and Nb on 6.25% of the cation sites, as a (001) film at 0% biaxial strain", "series": ["Fluorite oxides with 2 La on cation sites and 2 Nb on cation sites, in a cell of 32 formula units, as a (001) film at 0% strain: the host changes", "HfO2 with 2 X on cation sites and 2 Nb on cation sites, in a cell of 32 formula units, as a (001) film at 0% strain: the element X changes", "HfO2 with 2 La on cation sites and 2 Nb on cation sites, in a cell of 32 formula units, as a (001) film: the strain changes"], "method": "Plane-wave PAW DFT in our DFT code, with static nuclei, in a neutral periodic cell of 32 formula units, Hf28La2Nb2O64. Structures were searched with the learned potential PET-MAD, which also proposed the steps, and relaxed on r²SCAN+rVV10's forces at the k-point (¼, ¼, ¼). Values in r²SCAN, PBEsol and LDA are each relaxed again in that functional, on its own lattice, and HSE06's are single points on the r²SCAN+rVV10 structures. Energies, gaps and charges are taken on four k-points that include Γ, after a search for lower electronic states, which also tries spin in the main method, and in the others if the gap is narrow. A gap is between the last filled and the first empty level there, a defect's included. The smooth cutoff is centred at 570 eV, or 510 eV in HSE06. The film is a bulk cell with no surfaces, whose plane is held at this strain from the same composition's stress-free polar phase (positive is tensile). It can stretch and shear out of that plane. The polar phase's long axis is a, its polar and spacer layers alternate along b, and its polar axis is c. Space groups are those of the pure oxides. Each phase was tested for a plateau by relaxing its atoms further, towards 0.001 eV/Å, and then its cell if they moved, and any fall of over 0.5 meV per formula unit was kept. The cations are in one fixed quasi-random arrangement. Coordinations are Hoppe's effective ones, with their weighted bond lengths. The search for the tetragonal phase leans against forms in which Hf and Zr lose their eighth bond, and of two searches for a sevenfold phase, one that keeps it whole is preferred to one that half collapses. Each rival phase is clamped to the same plane, in the lowest of the orientations that fit it best. The polar phase has the film's named orientation, and is listed again in its own lowest one, which is the fair match for its rivals. Lattices are in the first one's axes. The orientations that are tried follow the pure phase's shape and symmetry, so with dopants or vacancies an untried one can lie lower. The other methods keep the main one's orientations, which needn't be their lowest, as the functionals differ in how far they favour a denser one. A phase that wasn't found may last in an orientation that fits less well. Two cells' levels are lined up by the mean electrostatic potential at their O atoms. There is no vibrational, surface or interface energy.", "known_errors": ["The checks against measurements give mean differences, for r²SCAN+rVV10 unless another method is named. Our marks were set beforehand. A value's is in brackets, and changes between compositions or stresses have to be within 50% of their size, with 80% going the right way.", "The polar phase's lattice constants, against measured ones of HfO2 with Ce, Y or Zr and of ZrO2: 0.6% off on 16 values (mark 1%). This met our marks.", "The HSE06 gap, against a film of Hf0.5Zr0.5O2: 6% too high on 1 value (mark 10%). This met our marks.", "The tetragonal phase's energy over the monoclinic's at 0 K, against the heats of that change in hot HfO2 and ZrO2: 28% too high on 2 values (mark 30%); the change is 98% off. This missed our marks.", "Whether the dopants with which one lab found a high remanent polarisation (Y, La, Sr, Ba, Nd, Sm and Er) favour polar over monoclinic HfO2, at 6.25%, more than those with a low one (Al, Ga, In, Mg, Co and Ni): 42 of 42 pairs go the right way. This met our marks. The order within either group wasn't tested.", "Which way HfO2's phases move with more Y, Sr, Ba, Mg or Ce, against experiment: 5 of 6 go the right way. This met our marks. The wrong one is Mg's.", "Other dopants weren't checked, nor the effects of vacancies or strain.", "VASP's r²SCAN+rVV10 differs by 6% on 23 energies (of 36 meV per formula unit on average).", "In undoped crystals, on 33 energies (of 47 meV per formula unit on average), the differences from the RPA are 6% for r²SCAN+rVV10, 33% for r²SCAN, 13% for PBEsol, 35% for LDA and 50% for HSE06.", "A doped cell's stress-free phases are searched twice, the second time harder. So a lower form may remain.", "Another quasi-random arrangement of the dopants changed 84 energies between phases by 24% on average, and 28 meV per formula unit at most."], "doubts": ["Some of these results are doubtful; see the notes after them."], "energy_over_the_polar_phase_meV_per_formula_unit": {"monoclinic (P2₁/c)": {"r²SCAN+rVV10": -17.7, "r²SCAN": -31.5, "PBEsol": -33.7, "LDA": -22.6, "HSE06": -37.4, "methods_agree_on_the_sign": "yes"}, "antipolar orthorhombic (Pbca)": {"r²SCAN+rVV10": -15.5, "r²SCAN": -10.3, "PBEsol": -12.4, "LDA": -15.3, "HSE06": -7.2, "methods_agree_on_the_sign": "yes"}, "tetragonal (P4₂/nmc)": {"r²SCAN+rVV10": 42.0, "PBEsol": 38.7, "LDA": 38.6, "HSE06": 34.5, "methods_agree_on_the_sign": "yes among these, but there is no value in r²SCAN"}, "non-polar orthorhombic (Pbcn)": {"r²SCAN+rVV10": 68.5, "r²SCAN": 29.1, "PBEsol": 66.3, "HSE06": 1.5, "methods_agree_on_the_sign": "too close to tell among these, but there is no value in LDA"}, "best-oriented polar": {"r²SCAN+rVV10": 0.0, "r²SCAN": 0.0, "PBEsol": 0.0, "LDA": 0.0, "HSE06": 0.0, "methods_agree_on_the_sign": "too close to tell"}}, "lowest_of_these": {"r²SCAN+rVV10": "monoclinic", "r²SCAN": "monoclinic", "PBEsol": "monoclinic", "LDA": "monoclinic", "HSE06": "monoclinic"}, "changes": {"from": "HfO2 with La on 6.25% of the cation sites and Nb on 6.25% of the cation sites, stress-free", "the monoclinic (P2₁/c) phase's energy over that of the polar phase in the film's named orientation, in meV per formula unit": {"r²SCAN+rVV10": 4.8, "r²SCAN": 8.1, "PBEsol": 5.9, "LDA": 4.7, "HSE06": 10.4, "methods_agree_on_the_sign": "yes"}, "the antipolar orthorhombic (Pbca) phase's energy over that of the polar phase in the film's named orientation, in meV per formula unit": {"r²SCAN+rVV10": 1.9, "r²SCAN": 2.6, "PBEsol": 1.8, "LDA": 1.5, "HSE06": 2.9, "methods_agree_on_the_sign": "too close to tell"}, "the tetragonal (P4₂/nmc) phase's energy over that of the polar phase in the film's named orientation, in meV per formula unit": {"r²SCAN+rVV10": 3.7, "PBEsol": 3.9, "LDA": 7.5, "HSE06": 2.4, "methods_agree_on_the_sign": "yes among these, but there is no value in r²SCAN", "note": "In the other case the tetragonal cell has lost many of its eighth bonds."}, "the non-polar orthorhombic (Pbcn) phase's energy over that of the polar phase in the film's named orientation, in meV per formula unit": {"r²SCAN+rVV10": 19.2, "r²SCAN": 20.1, "PBEsol": 17.5, "HSE06": 10.6, "methods_agree_on_the_sign": "yes among these, but there is no value in LDA", "note": "The other case's record lists a doubt on this."}, "the polar phase's gap, in eV": {"r²SCAN+rVV10": 0.0, "r²SCAN": 0.01, "PBEsol": 0.0, "LDA": 0.0, "HSE06": 0.0, "methods_agree_on_the_sign": "too close to tell"}, "the polar phase's last filled and first empty levels, in eV": {"HSE06": [0.0, 0.0]}}, "phases": {"polar orthorhombic (Pca2₁)": {"search": "PET-MAD relaxed 17 starts, of which 17 kept this phase, and r²SCAN+rVV10 refined 1.", "r²SCAN+rVV10": {"a_b_c_A": [5.257, 5.058, 5.081], "angles_deg": [89.5, 89.7, 90.0], "volume_per_cation_site_A3": 33.78, "by_element": {"La": {"coordination": 6.8, "bond_A": 2.368, "bader_charge_e": 2.15}, "Hf": {"coordination": 6.7, "bond_A": 2.133, "bader_charge_e": 2.73}, "Nb": {"coordination": 6.4, "bond_A": 2.043, "bader_charge_e": 2.87}, "O": {"coordination": 3.3, "bond_A": 2.131, "bader_charge_e": -1.35}}, "mean_anion_shifts_from_fluorite_A": {"tetragonal_along_a": 0.351, "polar_along_c": 0.279, "antipolar_along_c": 0.276}, "mean_stress_in_the_plane_GPa": 0.0, "rms_shift_from_the_pure_phase_A": 0.11}, "r²SCAN": {"a_b_c_A": [5.276, 5.07, 5.097], "angles_deg": [89.5, 89.8, 90.0]}, "PBEsol": {"a_b_c_A": [5.252, 5.056, 5.078], "angles_deg": [89.5, 89.7, 90.0]}, "LDA": {"a_b_c_A": [5.203, 5.017, 5.034], "angles_deg": [89.5, 89.7, 90.0]}, "gap_eV": {"r²SCAN+rVV10": 3.48, "r²SCAN": 3.5, "PBEsol": 3.08, "LDA": 3.09, "HSE06": 4.59}}, "monoclinic (P2₁/c)": {"search": "PET-MAD relaxed 20 starts, of which 20 kept this phase, and r²SCAN+rVV10 refined 4.", "r²SCAN+rVV10": {"a_b_c_A": [5.257, 5.058, 5.265], "angles_deg": [98.3, 89.9, 90.0], "volume_per_cation_site_A3": 34.63, "by_element": {"La": {"coordination": 6.7, "bond_A": 2.346, "bader_charge_e": 2.13}, "Hf": {"coordination": 6.7, "bond_A": 2.128, "bader_charge_e": 2.72}, "Nb": {"coordination": 6.4, "bond_A": 2.042, "bader_charge_e": 2.87}, "O": {"coordination": 3.3, "bond_A": 2.127, "bader_charge_e": -1.35}}, "mean_stress_in_the_plane_GPa": -0.8}, "r²SCAN": {"a_b_c_A": [5.276, 5.07, 5.304], "angles_deg": [98.5, 89.9, 90.0]}, "PBEsol": {"a_b_c_A": [5.252, 5.056, 5.284], "angles_deg": [98.7, 89.9, 90.0]}, "LDA": {"a_b_c_A": [5.203, 5.017, 5.226], "angles_deg": [98.7, 89.9, 90.0]}, "gap_eV": {"r²SCAN+rVV10": 3.47, "r²SCAN": 3.45, "PBEsol": 3.04, "LDA": 3.06, "HSE06": 4.56}, "last_filled_and_first_empty_levels'_shifts_from_the_polar_phase_eV": {"HSE06": [0.0, -0.03]}}, "antipolar orthorhombic (Pbca)": {"search": "PET-MAD relaxed 18 starts, of which 18 kept this phase, and r²SCAN+rVV10 refined 2.", "r²SCAN+rVV10": {"a_b_c_A": [5.257, 5.058, 5.032], "volume_per_cation_site_A3": 33.46, "by_element": {"La": {"coordination": 6.9, "bond_A": 2.369, "bader_charge_e": 2.15}, "Hf": {"coordination": 6.8, "bond_A": 2.136, "bader_charge_e": 2.73}, "Nb": {"coordination": 6.7, "bond_A": 2.054, "bader_charge_e": 2.88}, "O": {"coordination": 3.3, "bond_A": 2.133, "bader_charge_e": -1.35}}, "mean_stress_in_the_plane_GPa": -0.3}, "r²SCAN": {"a_b_c_A": [5.276, 5.07, 5.045]}, "PBEsol": {"a_b_c_A": [5.252, 5.056, 5.031]}, "LDA": {"a_b_c_A": [5.203, 5.017, 4.991]}, "gap_eV": {"r²SCAN+rVV10": 3.44, "r²SCAN": 3.43, "PBEsol": 3.04, "LDA": 3.05, "HSE06": 4.54}, "last_filled_and_first_empty_levels'_shifts_from_the_polar_phase_eV": {"HSE06": [-0.02, -0.07]}}, "tetragonal (P4₂/nmc)": {"search": "PET-MAD relaxed 26 starts, of which 26 kept this phase, and r²SCAN+rVV10 refined 4.", "r²SCAN+rVV10": {"a_b_c_A": [5.257, 5.058, 5.097], "angles_deg": [90.2, 89.1, 90.0], "volume_per_cation_site_A3": 33.88, "by_element": {"La": {"coordination": 7.7, "bond_A": 2.411, "bader_charge_e": 2.16}, "Hf": {"coordination": 6.4, "bond_A": 2.13, "bader_charge_e": 2.73}, "Nb": {"coordination": 4.5, "bond_A": 1.929, "bader_charge_e": 2.85}, "O": {"coordination": 3.1, "bond_A": 2.123, "bader_charge_e": -1.35}}, "mean_stress_in_the_plane_GPa": -0.3, "rms_shift_from_the_pure_phase_A": 0.22, "share_of_Hf_and_Zr_with_eight_bonds_of_those_that_vacancies_allow": 0.68}, "PBEsol": {"a_b_c_A": [5.252, 5.056, 5.095], "angles_deg": [90.0, 88.6, 90.0]}, "LDA": {"a_b_c_A": [5.203, 5.017, 5.046], "angles_deg": [90.3, 89.8, 90.0]}, "gap_eV": {"r²SCAN+rVV10": 3.62, "PBEsol": 3.25, "LDA": 3.2, "HSE06": 4.75}, "last_filled_and_first_empty_levels'_shifts_from_the_polar_phase_eV": {"HSE06": [-0.04, 0.11]}}, "non-polar orthorhombic (Pbcn)": {"search": "PET-MAD relaxed 17 starts, of which 17 kept this phase, and r²SCAN+rVV10 refined 1.", "r²SCAN+rVV10": {"a_b_c_A": [5.257, 5.058, 5.599], "angles_deg": [90.1, 89.4, 90.0], "volume_per_cation_site_A3": 37.22, "by_element": {"La": {"coordination": 6.3, "bond_A": 2.38, "bader_charge_e": 2.18}, "Hf": {"coordination": 5.8, "bond_A": 2.094, "bader_charge_e": 2.74}, "Nb": {"coordination": 5.4, "bond_A": 1.988, "bader_charge_e": 2.89}, "O": {"coordination": 2.8, "bond_A": 2.09, "bader_charge_e": -1.36}}, "mean_stress_in_the_plane_GPa": 5.1}, "r²SCAN": {"a_b_c_A": [5.276, 5.07, 5.656], "angles_deg": [90.1, 89.9, 90.0]}, "PBEsol": {"a_b_c_A": [5.252, 5.056, 5.604], "angles_deg": [90.1, 89.3, 90.0]}, "gap_eV": {"r²SCAN+rVV10": 3.9, "r²SCAN": 3.85, "PBEsol": 3.51, "HSE06": 5.02}, "last_filled_and_first_empty_levels'_shifts_from_the_polar_phase_eV": {"HSE06": [-0.3, 0.13]}}, "best-oriented polar": {"search": "PET-MAD relaxed 18 starts, of which 18 kept this phase, and r²SCAN+rVV10 refined 2.", "r²SCAN+rVV10": {"a_b_c_A": [5.257, 5.058, 5.081], "angles_deg": [89.5, 89.7, 90.0], "volume_per_cation_site_A3": 33.78, "by_element": {"La": {"coordination": 6.8, "bond_A": 2.368, "bader_charge_e": 2.15}, "Hf": {"coordination": 6.7, "bond_A": 2.133, "bader_charge_e": 2.73}, "Nb": {"coordination": 6.4, "bond_A": 2.043, "bader_charge_e": 2.87}, "O": {"coordination": 3.3, "bond_A": 2.131, "bader_charge_e": -1.35}}, "mean_stress_in_the_plane_GPa": 0.0}, "r²SCAN": {"a_b_c_A": [5.276, 5.07, 5.097], "angles_deg": [89.5, 89.8, 90.0]}, "PBEsol": {"a_b_c_A": [5.252, 5.056, 5.078], "angles_deg": [89.5, 89.7, 90.0]}, "LDA": {"a_b_c_A": [5.203, 5.017, 5.034], "angles_deg": [89.5, 89.7, 90.0]}, "gap_eV": {"r²SCAN+rVV10": 3.48, "r²SCAN": 3.5, "PBEsol": 3.08, "LDA": 3.09, "HSE06": 4.59}, "last_filled_and_first_empty_levels'_shifts_from_the_polar_phase_eV": {"HSE06": [0.0, 0.0]}}}, "r²SCAN+rVV10_structure_of_the_polar_phase": {"cell_A": [[10.514, 0.0, 0.0], [0.0, 10.117, 0.0], [0.047, 0.09, 10.162]], "fractional_positions": {"La": "0.0066 0.0009 0.0032; 0.5070 0.4992 0.5012", "Hf": "0.0166 0.0084 0.5010; 0.9854 0.2456 0.2533; 0.9855 0.2434 0.7494; 0.0148 0.5093 0.9998; 0.0171 0.5085 0.4999; 0.9826 0.7401 0.2551; 0.9819 0.7384 0.7447; 0.2362 0.0095 0.2499; 0.2345 0.0108 0.7492; 0.2638 0.2405 0.9963; 0.2656 0.2362 0.4965; 0.2337 0.5095 0.7532; 0.2710 0.7411 0.9986; 0.2642 0.7475 0.5030; 0.5178 0.0089 0.0005; 0.5153 0.0086 0.4969; 0.4869 0.2381 0.2463; 0.4831 0.2382 0.7530; 0.5159 0.5074 0.0001; 0.4858 0.7437 0.2494; 0.7353 0.0113 0.2509; 0.7361 0.0104 0.7507; 0.7663 0.2480 0.0034; 0.7706 0.2400 0.5016; 0.7353 0.5119 0.2490; 0.7351 0.5080 0.7512; 0.7654 0.7391 0.9973; 0.7650 0.7425 0.4991", "Nb": "0.2337 0.5098 0.2469; 0.4859 0.7450 0.7495", "O": "0.1391 0.1557 0.1339; 0.1191 0.1447 0.3767; 0.1324 0.1438 0.6236; 0.1289 0.1571 0.8678; 0.0697 0.4195 0.1875; 0.1905 0.4139 0.4215; 0.0712 0.4104 0.6785; 0.1851 0.4142 0.9327; 0.1413 0.6423 0.1277; 0.1137 0.6439 0.3758; 0.1353 0.6429 0.6241; 0.1156 0.6436 0.8749; 0.0777 0.9031 0.2038; 0.1872 0.9140 0.4381; 0.0689 0.9079 0.6807; 0.1973 0.9029 0.9206; 0.3836 0.1131 0.1227; 0.3688 0.0912 0.3739; 0.3832 0.1077 0.6236; 0.3687 0.1028 0.8752; 0.3135 0.3555 0.1811; 0.4278 0.3149 0.4183; 0.3239 0.3501 0.6685; 0.4313 0.3395 0.9315; 0.3844 0.6040 0.1277; 0.3489 0.6173 0.3649; 0.3803 0.6239 0.6404; 0.3696 0.6066 0.8775; 0.3256 0.8473 0.1695; 0.4373 0.8355 0.4318; 0.3249 0.8463 0.6811; 0.4435 0.8358 0.9222; 0.6331 0.1444 0.1229; 0.6171 0.1425 0.3719; 0.6339 0.1402 0.6240; 0.6127 0.1442 0.8760; 0.5663 0.4094 0.1814; 0.6967 0.4010 0.4191; 0.5756 0.4030 0.7031; 0.6856 0.4163 0.9380; 0.6315 0.6440 0.1219; 0.6270 0.6565 0.3680; 0.6342 0.6552 0.6352; 0.6129 0.6479 0.8733; 0.5703 0.9111 0.1803; 0.6843 0.9137 0.4334; 0.5631 0.9045 0.6850; 0.6868 0.9131 0.9312; 0.8733 0.1213 0.1376; 0.8694 0.1058 0.3789; 0.8871 0.1052 0.6271; 0.8545 0.1217 0.8681; 0.8253 0.3528 0.1755; 0.9424 0.3373 0.4334; 0.8212 0.3435 0.6762; 0.9393 0.3394 0.9320; 0.8857 0.6123 0.1236; 0.8681 0.6038 0.3751; 0.8826 0.6056 0.6221; 0.8657 0.5942 0.8747; 0.8243 0.8494 0.1703; 0.9324 0.8393 0.4311; 0.8165 0.8439 0.6762; 0.9252 0.8201 0.9149"}}, "notes_on_the_results": {"doubts": ["The cell that is listed as tetragonal is so only on average. It has distorted with the cell's own period, and only 68% of the Hf and Zr that could have eight bonds keep them. An undistorted tetragonal phase would lie higher.", "In r²SCAN, the tetragonal phase relaxed to a structure nearer to the monoclinic phase. It ended 0.12 Å rms from the pure monoclinic phase, with 0 atoms over 0.7 Å from its sites, and 7% of the way to the polar phase.", "In LDA, the Pbcn phase relaxed to a structure nearer to the monoclinic phase. It ended 0.14 Å rms from the pure monoclinic phase, with 0 atoms over 0.7 Å from its sites, and 18% of the way to the tetragonal phase."]}, "run_times": ["one phase's search with PET-MAD, and its r²SCAN+rVV10 relaxations in our DFT code, 10 runs (96 atoms): 157 to 1,379 s each on 8 vCPUs (AMD EPYC).", "tighter r²SCAN+rVV10 relaxations of the phases in our DFT code, 7 runs (96 atoms): 64 to 126 s each on 8 vCPUs (AMD EPYC, AMD EPYC 9755).", "one phase's r²SCAN+rVV10 relaxations in our DFT code as a clamped film, with starts and steps from PET-MAD, 6 runs (96 atoms): 190 to 528 s each on 8 vCPUs (AMD EPYC, AMD EPYC 9755, Intel Xeon).", "r²SCAN+rVV10 single points in our DFT code, with a search for lower electronic states and Bader charges (96 atoms): 2,678 s on 8 vCPUs (AMD EPYC 9755).", "the phases, bands and saddle relaxed again in r²SCAN, in our DFT code, with steps from PET-MAD (96 atoms): 3,787 s on 8 vCPUs (AMD EPYC 9755).", "tighter r²SCAN relaxations of the phases in our DFT code (96 atoms): 465 s on 8 vCPUs (AMD EPYC 9755).", "r²SCAN single points in our DFT code, with a search for lower electronic states (96 atoms): 1,339 s on 8 vCPUs (AMD EPYC 9755).", "the phases, bands and saddle relaxed again in PBEsol, in our DFT code, with steps from PET-MAD (96 atoms): 2,271 s on 8 vCPUs (AMD EPYC 9755).", "tighter PBEsol relaxations of the phases in our DFT code (96 atoms): 291 s on 8 vCPUs (AMD EPYC 9755).", "PBEsol single points in our DFT code, with a search for lower electronic states (96 atoms): 363 s on 8 vCPUs (AMD EPYC 9755).", "the phases, bands and saddle relaxed again in LDA, in our DFT code, with steps from PET-MAD (96 atoms): 2,988 s on 8 vCPUs (AMD EPYC 9755).", "tighter LDA relaxations of the phases in our DFT code (96 atoms): 246 s on 8 vCPUs (AMD EPYC 9755).", "LDA single points in our DFT code, with a search for lower electronic states (96 atoms): 299 s on 8 vCPUs (AMD EPYC 9755).", "HSE06 single points in our DFT code, with a search for lower electronic states (96 atoms): 90 s on one H100."]}